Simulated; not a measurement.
{"material": "amorphous Sr₀.₇Hf₀.₃O₁.₃ on monolayer MoS₂", "family": "amorphous insulators on monolayer channels", "design": {"channel": "MoS2", "host": "Sr", "guest": "Hf", "share": 0.3, "nitrogen": 0}, "what": "one cell of amorphous Sr₀.₇Hf₀.₃O₁.₃", "formula": "Hf13Sr30O56", "method": "Quenched from the melt with the learned potential PET-MAD, which also gave the vibrations, and relaxed with its cell in r²SCAN (our DFT code). The gap with vibrations is from one snapshot, so its difference from the gap at rest is noisy. A gap is at Γ. It passes over one filled level for every 20 anions, and up to as many empty ones that are spread over fewer than ten atoms. Our DFT code is version 0.2.0, and VASP is version 6.6.1, in our patched build r10. PET-MAD gives forces in two ways, as the gradient of its energy and by a quicker direct prediction, which needn't agree with it. This cell was quenched with the gradient, and the glasses in the method's own check against measurements with the direct forces. The optical permittivity is from r²SCAN in VASP.", "check_against_measurements": {"summary": "This method failed its check, against 20 barriers for holes by photoemission on MoS₂ and WS₂ of one or more layers. A change of insulator was 1.31 eV off (root mean square), where 0.5 was allowed and predicting no change gives 1.28. The values were 1.0 eV off, and the worst, one each of TiO₂ and ZnO, 2.5 eV. Three changes of channel on silica were 0.95 eV off, against 0.57. Six conduction edges by internal photoemission were from 0.4 eV too low to 1.4 eV too high. These figures are from before hydrogen was tethered to the anions in the melt. The channel's gap, which the barrier for electrons subtracts, is unchecked, as are the density, the permittivity and the bonds.", "properties": {}}, "caveats": ["By our own rule, a cell is partly crystallised if its cations' strongest Bragg peak is over half a perfect crystal's. Glassy ones have 0.15 to 0.4 of it, and some lie between.", "The hybrid's gaps of these glasses can miss those of real films by about 2 eV either way. Silica's is 9.9 eV against a measured 8.9 (Afanas'ev and Stesmans, 2000)."], "quench_ps": 13.8, "partly_crystallised": false, "density_g_cm3": 5.507, "optical_permittivity_zz": 3.264, "gap_ev": {"r2scan": 3.118, "hse06": 4.059, "dielectric_dependent_pbe0": 5.272, "dielectric_dependent_pbe0_with_vibrations": 5.172}, "cations": {"Hf": {"anions_around": 5.154, "median_bond_angstrom": 2.035}, "Sr": {"anions_around": 5.633, "median_bond_angstrom": 2.53}}, "largest_force_left_ev_angstrom": 0.021, "structure_from_learned_potential": {"lattice_angstrom": [[12.142, 0.0, 0.0], [0.0, 12.142, 0.0], [0.0, 0.0, 12.142]], "sites_fractional": [["O", 0.1731, 0.7962, 0.8663], ["Hf", 0.8728, 0.4115, 0.0218], ["Sr", 0.1917, 0.9777, 0.9668], ["O", 0.3037, 0.0536, 0.6175], ["O", 0.0527, 0.6292, 0.7649], ["Sr", 0.9028, 0.4418, 0.7406], ["O", 0.2513, 0.6071, 0.0647], ["Hf", 0.2912, 0.194, 0.1876], ["Sr", 0.7432, 0.9678, 0.3235], ["O", 0.7872, 0.3262, 0.5033], ["Sr", 0.253, 0.1585, 0.4597], ["O", 0.6245, 0.7536, 0.9675], ["O", 0.9717, 0.3319, 0.9241], ["O", 0.7918, 0.9233, 0.5081], ["O", 0.205, 0.5652, 0.297], ["Sr", 0.0079, 0.1637, 0.1728], ["O", 0.5036, 0.5002, 0.902], ["O", 0.2534, 0.4292, 0.7598], ["Sr", 0.3574, 0.4558, 0.3832], ["O", 0.9339, 0.785, 0.999], ["O", 0.33, 0.0513, 0.0987], ["Sr", 0.9667, 0.656, 0.574], ["O", 0.0297, 0.9769, 0.0851], ["O", 0.4384, 0.5786, 0.2426], ["Sr", 0.5166, 0.4164, 0.1535], ["O", 0.1663, 0.1725, 0.285], ["O", 0.9956, 0.7125, 0.3859], ["O", 0.5085, 0.5389, 0.6493], ["Sr", 0.9784, 0.8359, 0.8008], ["Sr", 0.7657, 0.3343, 0.2963], ["Hf", 0.8806, 0.9504, 0.0226], ["Sr", 0.1687, 0.4257, 0.1335], ["O", 0.7691, 0.2782, 0.7524], ["O", 0.0942, 0.0311, 0.792], ["O", 0.2364, 0.351, 0.5074], ["O", 0.7574, 0.9036, 0.1248], ["O", 0.8396, 0.9579, 0.8621], ["Sr", 0.1826, 0.2605, 0.8519], ["O", 0.5692, 0.8684, 0.2839], ["O", 0.7876, 0.5963, 0.6466], ["O", 0.3519, 0.6439, 0.7799], ["Sr", 0.5474, 0.1969, 0.3879], ["Hf", 0.1683, 0.9782, 0.6544], ["O", 0.3283, 0.1073, 0.8712], ["Sr", 0.0205, 0.8495, 0.2418], ["Sr", 0.4182, 0.6737, 0.9615], ["Hf", 0.9416, 0.9831, 0.5127], ["O", 0.3793, 0.7441, 0.3775], ["Sr", 0.919, 0.1513, 0.8265], ["Sr", 0.3745, 0.933, 0.2569], ["O", 0.4329, 0.774, 0.136], ["Sr", 0.4396, 0.7221, 0.5991], ["O", 0.885, 0.1201, 0.5949], ["O", 0.5711, 0.1123, 0.8675], ["Sr", 0.7125, 0.7652, 0.567], ["Sr", 0.0105, 0.5264, 0.3262], ["O", 0.0612, 0.3189, 0.6888], ["O", 0.9467, 0.9992, 0.3507], ["O", 0.9596, 0.527, 0.1021], ["O", 0.3857, 0.1246, 0.3154], ["Sr", 0.6149, 0.3162, 0.8847], ["Hf", 0.2065, 0.6962, 0.7346], ["O", 0.2064, 0.6014, 0.5891], ["Sr", 0.9954, 0.2707, 0.4799], ["O", 0.5454, 0.9744, 0.0408], ["Hf", 0.2967, 0.6715, 0.2091], ["O", 0.6045, 0.1524, 0.5717], ["Sr", 0.7934, 0.664, 0.0618], ["Hf", 0.7494, 0.21, 0.6066], ["Sr", 0.4551, 0.1363, 0.7055], ["Hf", 0.4157, 0.4704, 0.7639], ["Hf", 0.531, 0.7018, 0.3118], ["Hf", 0.5949, 0.8328, 0.1122], ["O", 0.594, 0.6623, 0.4535], ["O", 0.8005, 0.5107, 0.916], ["O", 0.0174, 0.4715, 0.5264], ["Sr", 0.6415, 0.924, 0.846], ["Hf", 0.4461, 0.1008, 0.982], ["O", 0.8611, 0.116, 0.0261], ["O", 0.7016, 0.1519, 0.2815], ["Sr", 0.1888, 0.7421, 0.4448], ["O", 0.5673, 0.3908, 0.3544], ["O", 0.3343, 0.3518, 0.2151], ["O", 0.9607, 0.3354, 0.2788], ["O", 0.2091, 0.8079, 0.2393], ["Hf", 0.1572, 0.4356, 0.6171], ["Sr", 0.6472, 0.4821, 0.5226], ["O", 0.183, 0.242, 0.0611], ["O", 0.7339, 0.3493, 0.0891], ["O", 0.475, 0.3224, 0.75], ["Sr", 0.6814, 0.1426, 0.0919], ["O", 0.5891, 0.792, 0.7095], ["O", 0.0205, 0.8673, 0.6074], ["Sr", 0.0769, 0.6493, 0.9729], ["Sr", 0.6524, 0.6195, 0.8004], ["O", 0.243, 0.8231, 0.6336], ["O", 0.6484, 0.6842, 0.191], ["O", 0.0961, 0.063, 0.5328], ["O", 0.4926, 0.2374, 0.0544]]}, "structure_after_r2scan": {"lattice_angstrom": [[12.594, -0.291, -0.109], [-0.291, 11.727, -0.289], [-0.109, -0.289, 11.949]], "sites_fractional": [["O", 0.1497, 0.7811, 0.8682], ["Hf", 0.8855, 0.4278, 0.0211], ["Sr", 0.1915, 0.9908, 0.9683], ["O", 0.2744, 0.0884, 0.6397], ["O", 0.0556, 0.5933, 0.7195], ["Sr", 0.8824, 0.455, 0.7078], ["O", 0.2724, 0.6066, 0.0585], ["Hf", 0.2844, 0.1887, 0.1887], ["Sr", 0.765, 0.9751, 0.3228], ["O", 0.7775, 0.3219, 0.5146], ["Sr", 0.2333, 0.1593, 0.4613], ["O", 0.6297, 0.7429, 0.984], ["O", 0.9918, 0.3265, 0.9671], ["O", 0.8341, 0.8667, 0.4828], ["O", 0.2108, 0.5772, 0.2923], ["Sr", 0.0129, 0.1857, 0.1321], ["O", 0.5088, 0.5078, 0.8594], ["O", 0.238, 0.4202, 0.7351], ["Sr", 0.3237, 0.4635, 0.4052], ["O", 0.9236, 0.7678, 0.9997], ["O", 0.3427, 0.0498, 0.1034], ["Sr", 0.9405, 0.6862, 0.5321], ["O", 0.0309, 0.9645, 0.0872], ["O", 0.4381, 0.5814, 0.2736], ["Sr", 0.5063, 0.4176, 0.1776], ["O", 0.1579, 0.1356, 0.268], ["O", 0.0212, 0.7411, 0.362], ["O", 0.4533, 0.4984, 0.5926], ["Sr", 0.9484, 0.7566, 0.8041], ["Sr", 0.7702, 0.3437, 0.2957], ["Hf", 0.8845, 0.9343, 0.0171], ["Sr", 0.1783, 0.4222, 0.0843], ["O", 0.757, 0.2833, 0.7597], ["O", 0.1055, 0.0552, 0.7946], ["O", 0.1754, 0.3502, 0.484], ["O", 0.7656, 0.8987, 0.1253], ["O", 0.8365, 0.9162, 0.8551], ["Sr", 0.2338, 0.2256, 0.8051], ["O", 0.5798, 0.8874, 0.2992], ["O", 0.784, 0.6328, 0.6557], ["O", 0.3401, 0.6324, 0.7756], ["Sr", 0.5561, 0.1879, 0.388], ["Hf", 0.1638, 0.9657, 0.6644], ["O", 0.3487, 0.0651, 0.87], ["Sr", 0.0729, 0.9374, 0.284], ["Sr", 0.4287, 0.6796, 0.9474], ["Hf", 0.946, 0.9776, 0.5306], ["O", 0.3866, 0.7716, 0.3854], ["Sr", 0.9409, 0.1657, 0.8223], ["Sr", 0.3916, 0.9421, 0.2609], ["O", 0.4492, 0.7687, 0.1441], ["Sr", 0.4264, 0.7142, 0.6042], ["O", 0.8712, 0.0971, 0.6216], ["O", 0.5749, 0.1091, 0.8703], ["Sr", 0.6983, 0.8029, 0.5978], ["Sr", 0.0272, 0.5315, 0.3111], ["O", 0.0238, 0.3224, 0.6731], ["O", 0.9395, 0.0564, 0.3866], ["O", 0.969, 0.5486, 0.1107], ["O", 0.3764, 0.1421, 0.3299], ["Sr", 0.5961, 0.3205, 0.8791], ["Hf", 0.198, 0.6841, 0.735], ["O", 0.2175, 0.5994, 0.5711], ["Sr", 0.98, 0.2701, 0.4504], ["O", 0.555, 0.9747, 0.053], ["Hf", 0.3139, 0.6736, 0.209], ["O", 0.6115, 0.1246, 0.5744], ["Sr", 0.7974, 0.6639, 0.0944], ["Hf", 0.7487, 0.2001, 0.6158], ["Sr", 0.4576, 0.0994, 0.7024], ["Hf", 0.3956, 0.4593, 0.7377], ["Hf", 0.5331, 0.717, 0.3325], ["Hf", 0.604, 0.8319, 0.1275], ["O", 0.5881, 0.6818, 0.4792], ["O", 0.8206, 0.5218, 0.907], ["O", 0.9901, 0.4874, 0.5087], ["Sr", 0.6471, 0.9232, 0.8683], ["Hf", 0.4573, 0.0922, 0.9888], ["O", 0.8653, 0.1049, 0.0111], ["O", 0.7036, 0.1539, 0.2744], ["Sr", 0.197, 0.7521, 0.4405], ["O", 0.5858, 0.3848, 0.3521], ["O", 0.3183, 0.3558, 0.2131], ["O", 0.9579, 0.337, 0.2614], ["O", 0.2255, 0.8144, 0.2171], ["Hf", 0.1195, 0.4473, 0.6109], ["Sr", 0.6308, 0.4888, 0.5193], ["O", 0.1968, 0.2167, 0.0444], ["O", 0.7509, 0.3665, 0.0887], ["O", 0.4307, 0.2971, 0.7573], ["Sr", 0.6975, 0.1539, 0.0796], ["O", 0.5669, 0.7871, 0.7361], ["O", 0.014, 0.8648, 0.6406], ["Sr", 0.0944, 0.7226, 0.0606], ["Sr", 0.6668, 0.6248, 0.8207], ["O", 0.2491, 0.824, 0.6506], ["O", 0.649, 0.6885, 0.2166], ["O", 0.1144, 0.9918, 0.5037], ["O", 0.5033, 0.2456, 0.0509]]}, "run_times": ["r²SCAN and HSE06 on the channel in our DFT code, 2 runs (3 to 12 atoms): 8 to 30 s each on 16 vCPUs (AMD EPYC, Intel Xeon).", "melt and quench of the film with PET-MAD, 16 runs (120 atoms): 1,386 to 1,909 s each on 4 vCPUs (AMD EPYC).", "relaxation of the sheet on the film with PET-MAD and D3, 16 runs (156 atoms): 379 to 689 s each on 4 vCPUs (AMD EPYC).", "r²SCAN+rVV10 relaxation of the stack in our DFT code, 16 runs (156 atoms): 99 to 565 s each on 16 vCPUs (AMD EPYC, Intel Xeon).", "melt, quench and vibrations of the glass with PET-MAD, on its energy's gradient, 6 runs (99 atoms): 1,680 to 2,573 s each on 4 vCPUs (Intel Xeon).", "r²SCAN relaxation of the glass in our DFT code, 6 runs (99 atoms): 107 to 550 s each on 16 vCPUs (AMD EPYC).", "levels of the glass in our DFT code, once with HSE06 and twice with dielectric-dependent PBE0, 6 runs (99 atoms): 433 to 685 s each on 16 vCPUs (AMD EPYC, Intel Xeon)."]}